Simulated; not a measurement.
{"formula": "VMoO5", "space_group": "P4/n", "property": "surface energy and band edges", "of": {"face": "(2 0 1)", "termination": "O (out of VO2), with half a plane of Mo at 1.73 Å, O at 2.08 Å, O at 2.21 Å, O at 2.43 Å, VO2 at 2.61 Å, VO (out of VO2) at 3.41 Å and O at 3.60 Å beneath it as cut"}, "method": {"name": "r²SCAN+rVV10 on a slab", "program": "dft"}, "notes": ["The cut isn't flat, but goes round some atoms.", "The cut breaks 5.8 V–O (1.95 Å) bonds per nm², for the two new faces together.", "The slab is bare and stoichiometric. A learned potential (PET-OMat) chose its cut and starting positions, from which r²SCAN+rVV10 relaxed it.", "The remaining notes are on the crystal's structure and ground state.", "Without a U, the gap in r²SCAN+rVV10 of a compound with moments on an open d shell can be several times too narrow.", "r²SCAN+rVV10 can choose the wrong magnetic order, or give one to a crystal that really has none."], "caution": "Some of these results are doubtful; see the notes after them.", "structure": {"origin_choice": 2, "cell": {"a": 6.546, "c": 4.161}, "sites": [["V", "2c", 0.25, 0.25, 0.3438], ["Mo", "2a", 0.25, 0.75, 0], ["O", "2c", 0.25, 0.25, 0.7289], ["O", "8g", 0.0355, 0.6964, 0.7569]], "relaxed_in": "r²SCAN+rVV10", "starting_structure": "a measured one from the Crystallography Open Database", "slab": {"atoms": 70, "thickness_A": 12.9, "surface_cell": {"a": 6.55, "b": 10.59, "gamma": 90.0}}}, "values": {"surface_energy_J_per_m2": null, "ionisation_energy_eV": null, "electron_affinity_eV": null}, "ground_state": {"method": "r²SCAN+rVV10", "program": "dft", "energy_above_hull_meV_per_atom": 4, "magnetic_order": "antiferromagnetic"}, "notes_on_the_results": {"notes": ["More than 3.5 Å below the face, neighbouring atoms move 0.5 Å against each other as the slab relaxes, so it may no longer be a piece of this crystal. So its figures are unreliable, and none is given as a value.", "In r²SCAN+U+rVV10 (U = 1 eV on V and 2.7 eV on Mo) the crystal has a gap of 1.81 eV. Here it's relaxed and cut without the U, since our slabs can't be started from the orbitals that it fills with one. The slab's d or f electrons may still have settled in other orbitals than the crystal's, which isn't checked directly.", "The remaining notes are on the crystal's structure and ground state.", "Learned potentials relaxed some other structures of this formula and put them higher, and DFT didn't calculate them, so one may still be lower."], "on_the_method": {"known_error": "None applies, since it gives no value."}}, "run_times": {"this_property": ["The learned potential PET-OMat, first guess at the structure, which DFT may not use (14 atoms): 12 s on 4 vCPUs (AMD EPYC).", "The learned potential PET-OMat, screening and relaxations of candidate slabs, 4 runs: from 2.5 min (at most 96 atoms, 1 face) to 7.8 min (at most 96 atoms, 12 faces) on 16 vCPUs (AMD EPYC), summing to 17 min.", "r²SCAN+rVV10 relaxation in a fixed cell, 7 runs (spin-polarised, cell with vacuum): from 2.1 min (42 atoms, 9 k-points, 6 steps) to 18 min (70 atoms, 6 k-points, 10 steps) on 16 vCPUs, summing to 82 min.", "r²SCAN+rVV10 single point, 10 runs (spin-polarised, cell with vacuum): from 29 s (42 atoms, 4 k-points) to 9.2 min (70 atoms, 8 k-points) on 16 vCPUs, summing to 36 min.", "r²SCAN+rVV10 single point, 3 runs (14 atoms, spin-polarised): from 48 s (96 k-points) to 58 s (84 k-points) on 4 vCPUs (AMD EPYC), summing to 2.7 min.", "r²SCAN+rVV10 single point with band energies, 3 runs (spin-polarised, cell with vacuum): from 5.0 min (70 atoms, 16 k-points, bands at 11 k-points) to 17 min (98 atoms, 8 k-points, bands at 17 k-points) on 16 vCPUs (AMD EPYC), summing to 29 min.", "r²SCAN+rVV10 single point with band energies (14 atoms, 54 k-points, bands at 1 k-point, spin-polarised): 18 s on 4 vCPUs (AMD EPYC).", "HSE06 single point with band energies (14 atoms, 54 k-points, bands at 2 k-points, spin-polarised): 57 s on 16 vCPUs (AMD EPYC).", "HSE06 single point, 2 runs (42 atoms, 4 k-points, spin-polarised, cell with vacuum): 17 to 20 min each on 16 vCPUs.", "HSE06 single point (70 atoms, 4 k-points, spin-polarised, cell with vacuum): 77 min on 32 vCPUs (Intel Xeon).", "Together these used 95 vCPU-hours.", "These runs were for 4 cuts of its faces together."]}}